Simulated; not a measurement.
{"formula": "Hf0.9Zr0.1S3", "space_group": "P2_1/m", "property": "random alloy", "of": {"alloy": "Hf1-xZrxS3", "x": 0.1}, "method": {"name": "r²SCAN+rVV10 on a special quasirandom cell of 120 atoms, at 0 K and without the entropy of mixing; the gap is HSE06's without spin–orbit coupling, self-consistent on one k-point, plus what a dense mesh adds in the end members, and with degenerate band edges averaged", "program": "The DFT code, and icet 4.0 for the arrangement", "known_error": "In our tests on 150 semiconductors to which it gave 1 to 4 eV, HSE06 missed the measured gap by 0.3 eV on average, and was up to about 1 eV too narrow in ionic ones."}, "notes": ["In our tests two codes' mixing energies differed by up to 1.3 meV per atom, which here would be 0.06 eV in the interaction parameter.", "The cell holds only 3 Zr atoms, so it is a rough stand-in for a random alloy, above all for the bowing.", "The distances are means over each shared site's 8 nearest atoms.", "The formation energy is relative to hcp Hf, ω-Zr (lower in r²SCAN+rVV10 than its usual form) and orthorhombic S₈.", "Coordinates of k are in the reciprocal axes of the conventional cell."], "values": {"band_gap_eV": 1.96, "band_gap_with_spin_orbit_eV": 1.96, "gap_type": "indirect", "valence_top_at": "near k = (0.2, 0, −0.05)", "conduction_bottom_at": "zone-boundary point k = (0, 0, 0.5)", "least_direct_gap_eV": 2.02, "gaps_to_the_conduction_edge_at_other_points_eV": {"Γ": 1.99, "zone-boundary point k = (0.5, 0, 0)": 2.33, "zone-boundary point k = (0.5, 0, −0.5)": 2.37}, "bowing_at_this_x_eV": 0.06, "end_members_gaps_in_this_structure_eV": {"HfS3": 1.97, "ZrS3": 1.98}, "mixing_energy_meV_per_atom": 0.0, "interaction_parameter_eV_per_shared_site": 0.001, "formation_energy_eV_per_atom": -1.398, "density_g_per_cm3": 5.39, "volume_Å3_per_atom": 20.5, "volume_above_vegards_law_percent": 0.0, "mean_nearest_neighbour_distances_Å": {"Hf–S": 2.62, "Zr–S": 2.64}}, "structure": {"cell": {"a": 5.109, "b": 3.6, "c": 8.993, "beta": 97.43}, "sites": [[{"Hf": 0.9, "Zr": 0.1}, "2e", 0.215, 0.25, 0.3453], ["S", "2e", 0.0298, 0.25, 0.8276], ["S", "2e", 0.6237, 0.25, 0.8302], ["S", "2e", 0.7376, 0.25, 0.4466]], "relaxed_in": "r²SCAN+rVV10", "starting_structure": "one between the relaxed HfS3 and ZrS3, both begun in the structure of HfS3, which is a calculated one from the Materials Project"}, "ground_state": {"method": "r²SCAN+rVV10", "program": "dft", "energy_above_hull_meV_per_atom": 0}, "notes_on_the_results": {"notes": ["The structure is the supercell's average, in HfS3's symmetry, and the atoms lie up to 0.03 Å from its sites. A learned potential took the relaxation's first steps, and DFT finished it."]}, "run_times": {"this_property": ["r²SCAN+rVV10 single point, 2 runs (8 atoms): 5 s (40 k-points) and 16 s (60 k-points, spin-polarised) on 4 vCPUs.", "r²SCAN+rVV10 relaxation, 2 runs (8 atoms): 10 s (60 k-points, 7 steps) and 31 s (252 k-points, 4 steps) on 4 vCPUs (Intel Xeon).", "r²SCAN+rVV10 single point with band energies (8 atoms, 60 k-points, bands at 126 k-points): 14 s on 16 vCPUs (Intel Xeon).", "r²SCAN+rVV10 single point with band energies, 2 runs (8 atoms, 60 k-points): 8 s (bands at 32 k-points) and 17 s (bands at 11 k-points) on 4 vCPUs.", "r²SCAN+rVV10+SOC single point with band energies (8 atoms, 40 k-points, bands at 12 k-points): 23 s on 4 vCPUs (Intel Xeon Platinum 8488C).", "The learned potential PET-MAD, first guess at the structure, which DFT may not use (8 atoms): 11 s on 4 vCPUs (AMD EPYC).", "r²SCAN+rVV10 single point, 3 runs (8 atoms): from 5 s (120 k-points) to 7 s (60 k-points, spin-polarised) on 4 vCPUs (AMD EPYC), summing to 18 s.", "r²SCAN+rVV10 relaxation (8 atoms, 60 k-points, 8 steps): 9 s on 4 vCPUs (AMD EPYC).", "r²SCAN+rVV10 relaxation, 2 runs: 6 s (8 atoms, 210 k-points, 3 steps) and 3.9 min (120 atoms, 2×2×2 k-mesh, 6 steps) on 16 vCPUs.", "r²SCAN+rVV10 single point with band energies, 2 runs: 3 s (8 atoms, 60 k-points, bands at 125 k-points) and 85 s (120 atoms, 1 k-point, bands at 5 k-points) on 16 vCPUs.", "r²SCAN+rVV10 single point with band energies, 4 runs (8 atoms): from 3 s (60 k-points, bands at 10 k-points) to 4 s (60 k-points, bands at 38 k-points) on 4 vCPUs (AMD EPYC), summing to 13 s.", "The learned potential PET-MAD, relaxations of the shaken end members, with the choice of their supercell (120 atoms): 53 s on 4 vCPUs (AMD EPYC).", "HSE06 single point with band energies, 4 runs (8 atoms, bands at 5 k-points): from 10 s to 30 s (both of those: 15 k-points) on 16 vCPUs, summing to 77 s.", "icet and the learned potential PET-MAD, search for a special quasirandom structure, and its relaxation to start DFT from (120 atoms): 37 s on 4 vCPUs (AMD EPYC).", "r²SCAN+rVV10+SOC single point with band energies, 2 runs (8 atoms, 15 k-points, bands at 5 k-points): 5 to 7 s each on 4 vCPUs (AMD EPYC).", "HSE06 single point with unfolded bands (120 atoms, 1 k-point, bands at 5 k-points): 63 min on 32 vCPUs (Intel Xeon).", "Together these used 36 vCPU-hours.", "Of these, the runs added for a random alloy's supercell (methods run: r²SCAN+rVV10, a learned potential, HSE06, r²SCAN+rVV10+SOC) used 36 vCPU-hours.", "A calculation may also rest on runs that weren't added for it.", "Its runs, timed or not, include those on its pure end members."]}}